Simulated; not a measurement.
{"formula": "VFeRu3", "space_group": "P-1", "property": "plasma frequency and Fermi velocity", "method": {"name": "r²SCAN", "program": "The DFT code and BoltzTraP2 26.3.1", "known_error": "In our tests on 28 metals, its plasma frequencies missed the measured ones by 13% in the median and were mostly too high, most of all in the magnets Fe and FeSn, at 1.7 and 2.6 times the measured."}, "notes": ["BoltzTraP2 interpolated the bands from 9128 irreducible k-points. The sums over the Fermi surface are at 300 K, without spin–orbit coupling. The plasma frequency is Drude's, unscreened. All electrons are taken to have one mean free path λ, which isn't calculated. Correlations that make electrons heavier are left out.", "These are the figures of the magnetic order that is given, and can change much with that order.", "The remaining notes are on the crystal's structure and ground state.", "r²SCAN puts the magnetic metals Cr, Fe and Co too low in energy beside many of their compounds, so one that has been made can seem unstable, most of all where that element is among its competing phases.", "r²SCAN can give a metal moments that are too large, or that the real one lacks, and can choose the wrong order."], "structure": {"cell": {"a": 4.631, "b": 5.003, "c": 6.863, "alpha": 108.96, "beta": 90.98, "gamma": 116.93}, "sites": [["V", "2i", 0.0464, 0.3982, 0.1616], ["Fe", "2i", 0.2496, 0.8139, 0.5565], ["Ru", "2i", 0.1589, 0.9869, 0.2406], ["Ru", "2i", 0.3561, 0.4025, 0.646], ["Ru", "2i", 0.4362, 0.1967, 0.9452]], "relaxed_in": "r²SCAN", "starting_structure": "a calculated one from the Alexandria database"}, "values": {"plasma_frequency_eV": 2.72, "rms_fermi_velocity_1e5_m_per_s": 2.12, "resistivity_times_mean_free_path_1e-16_ohm_m2": 15.7, "lowest_plasma_frequency_eV": 2.25, "highest_plasma_frequency_eV": 3.09, "resistivity_times_mean_free_path_along_best_axis_1e-16_ohm_m2": 12.3, "resistivity_times_mean_free_path_along_worst_axis_1e-16_ohm_m2": 21.9}, "ground_state": {"method": "r²SCAN", "program": "dft", "energy_above_hull_meV_per_atom": 139, "magnetic_order": "antiferromagnetic"}, "notes_on_the_results": {"notes": ["The plasma frequency is 3.09 eV at 11° from a, 2.75 at 4° from [01−1] and 2.25 at 25° from the normal to the ac plane, with a root mean square of 2.72. On their own k-mesh, these sums have 0.82 states per eV and atom at the Fermi level.", "The resistivity times λ is 12.3 × 10⁻¹⁶ Ω m² at 13° from a, 15.6 at 4° from [01−1] and 21.9 at 24° from [011], with a harmonic mean of 15.7."]}, "run_times": {"this_property": ["r²SCAN single point with band energies, 55 runs (20 atoms, 360 k-points, spin-polarised): from 2.0 min to 5.4 min (both of those: bands at 315 k-points) on 16 vCPUs (Intel Xeon), summing to 2.9 h.", "BoltzTraP2, band interpolation and Boltzmann transport, 3 runs (20 atoms, 28 bands): from 6 s (169 irreducible k-points) to 13 s (1,171 irreducible k-points) on 4 vCPUs (Intel Xeon), summing to 28 s.", "BoltzTraP2, band interpolation and Boltzmann transport, 2 runs (20 atoms, 28 bands): 30 s (3,278 irreducible k-points) and 3.4 min (9,128 irreducible k-points) on 32 vCPUs (Intel Xeon).", "Together these used 48 vCPU-hours."]}}